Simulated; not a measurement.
{"material": "amorphous Ga₀.₆Ti₀.₄O₁.₇ on 4H-SiC", "family": "amorphous insulators on GaN and silicon carbide", "design": {"channel": "4H-SiC", "host": "Ga", "guest": "Ti", "share": 0.4, "nitrogen": 0}, "what": "one cell of amorphous Ga₀.₆Ti₀.₄O₁.₇", "formula": "Ga26Ti17O73", "method": "Quenched from the melt with the learned potential PET-MAD, which also gave the vibrations, and relaxed with its cell in r²SCAN (our DFT code). The gap with vibrations is from one snapshot, so its difference from the gap at rest is noisy. A gap is at Γ. It passes over one filled level for every 20 anions, and up to as many empty ones that are spread over fewer than ten atoms. The optical permittivity is from r²SCAN in VASP.", "check_against_measurements": {"summary": "Barriers for holes were compared with 18 photoemission values from three groups, mostly of simple oxides on GaN. A change of insulator within one group's values was 0.63 eV off, against 1.03 eV for predicting no change, but among the metal oxides alone it was hardly better than predicting no change. Barriers for electrons failed the same check (1.6 eV off, no better than no change), and oxynitrides, the interface's own dipole and the other properties are unchecked.", "properties": {"barrier for holes": {"bar": "missed, with an error in a change of 0.63 eV, where 0.5 was allowed and predicting no change gives 1.03", "least_change_taken_as_resolved": "0.65 eV"}}, "failed": {"barrier for electrons": "an error in a change of 1.63 eV, against a bar of 0.50 and 1.60 for predicting no change"}}, "known_limit": "Against 12 measured cases on GaN and SiC, ten of this method's conduction edges were within about 0.8 eV, as often high as low. MgO's was about 3 eV too low, and that of an oxide of Al and Ti 1.5 eV too high. So a change in the barrier for electrons between insulators was no better than predicting none.", "caveats": ["By our own rule, a cell is partly crystallised if its cations' strongest Bragg peak is over half a perfect crystal's. Glassy ones have 0.15 to 0.4 of it, and some lie between.", "The hybrid's gaps of these glasses can miss those of real films by about 2 eV either way. Silica's is 9.9 eV against a measured 8.9 (Afanas'ev and Stesmans, 2000), and MgO's barriers on GaN are 2.3 eV for holes and 0.1 for electrons, against a measured 1.2 and 2.8 (Supardan and colleagues, 2019)."], "quench_ps": 14.7, "partly_crystallised": false, "density_g_cm3": 4.082, "optical_permittivity_zz": 3.696, "gap_ev": {"r2scan": 3.617, "hse06": 4.88, "dielectric_dependent_pbe0": 5.857, "dielectric_dependent_pbe0_with_vibrations": 5.643}, "cations": {"Ga": {"anions_around": 4.385, "median_bond_angstrom": 1.874}, "Ti": {"anions_around": 5.294, "median_bond_angstrom": 1.923}}, "largest_force_left_ev_angstrom": 0.053, "structure_from_learned_potential": {"lattice_angstrom": [[11.591, 0.0, 0.0], [0.0, 11.591, 0.0], [0.0, 0.0, 11.591]], "sites_fractional": [["O", 0.6923, 0.0633, 0.8258], ["O", 0.8463, 0.0962, 0.9779], ["O", 0.0192, 0.9923, 0.0767], ["O", 0.633, 0.3549, 0.9478], ["Ga", 0.3837, 0.5012, 0.1205], ["Ga", 0.8617, 0.0124, 0.1254], ["Ga", 0.9348, 0.2667, 0.0999], ["Ga", 0.9423, 0.8845, 0.4128], ["O", 0.0737, 0.7517, 0.7786], ["O", 0.6967, 0.5878, 0.9715], ["O", 0.6973, 0.9802, 0.1396], ["Ga", 0.2852, 0.6589, 0.574], ["O", 0.6456, 0.1872, 0.0793], ["O", 0.4908, 0.2541, 0.8017], ["Ga", 0.9425, 0.0476, 0.8593], ["Ti", 0.852, 0.1729, 0.374], ["Ga", 0.5883, 0.3328, 0.125], ["O", 0.9249, 0.4031, 0.1742], ["O", 0.3203, 0.0473, 0.5245], ["Ga", 0.9934, 0.8613, 0.6903], ["O", 0.9018, 0.8654, 0.1905], ["Ga", 0.0783, 0.5969, 0.7446], ["O", 0.4533, 0.8776, 0.5535], ["Ga", 0.3811, 0.7322, 0.9661], ["O", 0.6414, 0.7152, 0.6964], ["O", 0.7368, 0.2616, 0.7703], ["Ga", 0.787, 0.7628, 0.2328], ["O", 0.8445, 0.3125, 0.9691], ["O", 0.2509, 0.6554, 0.9197], ["O", 0.8949, 0.3666, 0.6161], ["O", 0.1308, 0.9483, 0.6966], ["O", 0.2987, 0.8764, 0.9162], ["O", 0.7832, 0.1656, 0.5419], ["Ga", 0.8566, 0.2222, 0.6699], ["O", 0.5302, 0.4793, 0.4308], ["O", 0.4424, 0.8197, 0.0889], ["O", 0.2151, 0.5549, 0.6714], ["O", 0.808, 0.7951, 0.3891], ["O", 0.9276, 0.4907, 0.4069], ["Ga", 0.7649, 0.4458, 0.927], ["Ti", 0.2078, 0.509, 0.9414], ["Ti", 0.7195, 0.1955, 0.9323], ["O", 0.4896, 0.7211, 0.8442], ["Ti", 0.6943, 0.92, 0.7792], ["O", 0.6805, 0.8395, 0.916], ["O", 0.763, 0.3315, 0.3587], ["O", 0.1006, 0.0593, 0.8894], ["O", 0.6709, 0.4611, 0.1736], ["Ti", 0.4682, 0.38, 0.8853], ["O", 0.2974, 0.1274, 0.9909], ["Ti", 0.1546, 0.096, 0.0412], ["Ga", 0.6125, 0.3435, 0.4047], ["Ti", 0.2409, 0.3833, 0.6628], ["O", 0.653, 0.7519, 0.1479], ["O", 0.2105, 0.7884, 0.5088], ["O", 0.3809, 0.3743, 0.6087], ["O", 0.475, 0.0227, 0.2229], ["O", 0.828, 0.6132, 0.2344], ["Ti", 0.1864, 0.7268, 0.346], ["Ga", 0.3603, 0.9168, 0.1882], ["O", 0.5368, 0.4934, 0.7747], ["Ti", 0.6023, 0.1005, 0.2263], ["O", 0.3324, 0.0525, 0.7586], ["Ga", 0.6071, 0.6018, 0.1134], ["O", 0.3144, 0.4189, 0.8552], ["O", 0.866, 0.1566, 0.2047], ["O", 0.3221, 0.7669, 0.7021], ["O", 0.7114, 0.9043, 0.5909], ["Ti", 0.4289, 0.0238, 0.6336], ["O", 0.4494, 0.6277, 0.5839], ["O", 0.217, 0.979, 0.1538], ["O", 0.8987, 0.0314, 0.4045], ["Ga", 0.935, 0.6454, 0.4837], ["Ga", 0.2112, 0.8358, 0.7916], ["O", 0.8771, 0.9188, 0.7843], ["O", 0.6162, 0.3545, 0.5743], ["Ga", 0.8289, 0.5107, 0.6475], ["O", 0.9699, 0.1387, 0.7316], ["O", 0.5182, 0.9987, 0.9752], ["O", 0.306, 0.6207, 0.406], ["O", 0.5804, 0.724, 0.4146], ["Ga", 0.1616, 0.1003, 0.7444], ["Ga", 0.315, 0.9015, 0.4673], ["Ti", 0.8275, 0.4652, 0.2687], ["Ga", 0.5027, 0.4734, 0.6022], ["Ga", 0.6863, 0.0422, 0.519], ["Ga", 0.7022, 0.7572, 0.513], ["O", 0.1905, 0.2476, 0.7125], ["O", 0.9824, 0.2485, 0.4137], ["O", 0.4708, 0.5909, 0.0143], ["Ti", 0.482, 0.7764, 0.6854], ["Ga", 0.3771, 0.0195, 0.911], ["O", 0.0559, 0.666, 0.3868], ["O", 0.6759, 0.0799, 0.3646], ["Ti", 0.6177, 0.6237, 0.8304], ["O", 0.5291, 0.9219, 0.743], ["O", 0.0856, 0.8868, 0.3415], ["O", 0.5549, 0.2609, 0.2747], ["O", 0.0826, 0.2265, 0.0761], ["O", 0.5595, 0.1138, 0.5992], ["Ga", 0.6006, 0.2435, 0.6865], ["Ti", 0.0014, 0.3811, 0.4916], ["O", 0.1593, 0.7489, 0.184], ["O", 0.78, 0.6152, 0.5344], ["O", 0.4711, 0.5785, 0.2311], ["Ti", 0.4711, 0.6192, 0.3853], ["O", 0.0688, 0.5016, 0.8682], ["O", 0.7689, 0.5253, 0.7877], ["Ti", 0.5989, 0.8884, 0.046], ["Ti", 0.0818, 0.8824, 0.1837], ["O", 0.9514, 0.8054, 0.5519], ["O", 0.9774, 0.5729, 0.6261], ["O", 0.3294, 0.8423, 0.3231], ["O", 0.2328, 0.4886, 0.0941], ["O", 0.4459, 0.3646, 0.0591], ["O", 0.1476, 0.3912, 0.5313]]}, "structure_after_r2scan": {"lattice_angstrom": [[11.597, 0.18, -0.085], [0.18, 11.662, -0.19], [-0.085, -0.19, 11.421]], "sites_fractional": [["O", 0.6875, 0.0702, 0.8245], ["O", 0.8483, 0.0968, 0.9792], ["O", 0.0174, 0.9794, 0.0702], ["O", 0.6327, 0.3567, 0.9514], ["Ga", 0.3825, 0.5036, 0.1218], ["Ga", 0.8628, 0.0071, 0.1244], ["Ga", 0.9296, 0.2592, 0.1032], ["Ga", 0.9353, 0.8798, 0.3952], ["O", 0.0773, 0.7663, 0.7744], ["O", 0.6945, 0.583, 0.9707], ["O", 0.7, 0.9772, 0.137], ["Ga", 0.2832, 0.658, 0.5769], ["O", 0.6456, 0.1857, 0.0772], ["O", 0.4918, 0.2583, 0.8012], ["Ga", 0.947, 0.0471, 0.8611], ["Ti", 0.854, 0.1701, 0.3773], ["Ga", 0.5893, 0.333, 0.126], ["O", 0.9211, 0.3975, 0.1789], ["O", 0.3182, 0.0486, 0.5225], ["Ga", 0.9941, 0.8675, 0.6773], ["O", 0.9037, 0.8638, 0.2012], ["Ga", 0.0835, 0.61, 0.7518], ["O", 0.4429, 0.8758, 0.5576], ["Ga", 0.3793, 0.7339, 0.9635], ["O", 0.6382, 0.7098, 0.6918], ["O", 0.7367, 0.2663, 0.772], ["Ga", 0.7846, 0.7614, 0.2295], ["O", 0.8453, 0.3098, 0.9691], ["O", 0.2494, 0.6565, 0.9237], ["O", 0.9022, 0.3691, 0.6188], ["O", 0.1284, 0.9563, 0.6822], ["O", 0.2968, 0.8799, 0.9165], ["O", 0.7836, 0.1671, 0.5464], ["Ga", 0.8594, 0.23, 0.6737], ["O", 0.5294, 0.4777, 0.4285], ["O", 0.4442, 0.8191, 0.0881], ["O", 0.2158, 0.5572, 0.6742], ["O", 0.7884, 0.8125, 0.3837], ["O", 0.9337, 0.4857, 0.411], ["Ga", 0.7634, 0.4402, 0.9207], ["Ti", 0.2055, 0.5144, 0.9452], ["Ti", 0.7194, 0.196, 0.9319], ["O", 0.496, 0.7273, 0.85], ["Ti", 0.6961, 0.925, 0.7769], ["O", 0.6913, 0.8447, 0.9124], ["O", 0.7662, 0.3314, 0.3628], ["O", 0.1058, 0.0538, 0.8878], ["O", 0.669, 0.4618, 0.1785], ["Ti", 0.4672, 0.3859, 0.8869], ["O", 0.2957, 0.1259, 0.0011], ["Ti", 0.1561, 0.0877, 0.0457], ["Ga", 0.6146, 0.3414, 0.4047], ["Ti", 0.2422, 0.3853, 0.6666], ["O", 0.6529, 0.7488, 0.1408], ["O", 0.2057, 0.7854, 0.5093], ["O", 0.3803, 0.3734, 0.6087], ["O", 0.4778, 0.0202, 0.2272], ["O", 0.8274, 0.613, 0.2449], ["Ti", 0.1861, 0.7209, 0.3424], ["Ga", 0.3654, 0.9133, 0.1955], ["O", 0.5341, 0.4942, 0.7737], ["Ti", 0.6025, 0.0992, 0.2245], ["O", 0.329, 0.0514, 0.7591], ["Ga", 0.603, 0.5996, 0.1128], ["O", 0.3111, 0.4215, 0.8541], ["O", 0.8654, 0.1509, 0.2073], ["O", 0.3223, 0.7655, 0.7063], ["O", 0.7101, 0.9053, 0.5936], ["Ti", 0.4282, 0.0264, 0.6331], ["O", 0.4461, 0.6257, 0.5838], ["O", 0.2185, 0.974, 0.1588], ["O", 0.9003, 0.0295, 0.411], ["Ga", 0.9456, 0.6418, 0.4843], ["Ga", 0.2113, 0.8529, 0.7837], ["O", 0.8784, 0.9267, 0.7754], ["O", 0.6135, 0.3511, 0.5735], ["Ga", 0.8357, 0.5169, 0.6444], ["O", 0.9731, 0.1445, 0.7381], ["O", 0.5174, 0.9958, 0.9757], ["O", 0.3031, 0.616, 0.4045], ["O", 0.5764, 0.7209, 0.4206], ["Ga", 0.1521, 0.108, 0.741], ["Ga", 0.3029, 0.9005, 0.4708], ["Ti", 0.8244, 0.4646, 0.2742], ["Ga", 0.4994, 0.4715, 0.6007], ["Ga", 0.692, 0.0419, 0.5184], ["Ga", 0.7038, 0.7585, 0.5104], ["O", 0.1899, 0.2514, 0.7132], ["O", 0.988, 0.2388, 0.4141], ["O", 0.4669, 0.5839, 0.0097], ["Ti", 0.4819, 0.7779, 0.6871], ["Ga", 0.3753, 0.0194, 0.9128], ["O", 0.0553, 0.661, 0.3758], ["O", 0.6791, 0.082, 0.3635], ["Ti", 0.619, 0.6202, 0.8268], ["O", 0.5312, 0.9231, 0.743], ["O", 0.0883, 0.8824, 0.3407], ["O", 0.5569, 0.2608, 0.2727], ["O", 0.0782, 0.2149, 0.0862], ["O", 0.5602, 0.111, 0.5978], ["Ga", 0.6009, 0.2424, 0.6848], ["Ti", 0.0066, 0.3731, 0.491], ["O", 0.1638, 0.7433, 0.1775], ["O", 0.7877, 0.6194, 0.5283], ["O", 0.4708, 0.5848, 0.2299], ["Ti", 0.4692, 0.619, 0.3894], ["O", 0.0657, 0.5134, 0.8713], ["O", 0.767, 0.5219, 0.7827], ["Ti", 0.6014, 0.8855, 0.0422], ["Ti", 0.0884, 0.8786, 0.1808], ["O", 0.9506, 0.8041, 0.5387], ["O", 0.9797, 0.5818, 0.6334], ["O", 0.3297, 0.8362, 0.3257], ["O", 0.2308, 0.492, 0.0995], ["O", 0.4449, 0.3651, 0.0593], ["O", 0.1518, 0.3924, 0.5298]]}, "run_times": ["r²SCAN and HSE06 on the channel's crystal in our DFT code (8 atoms): 8 s on 16 vCPUs (Intel Xeon).", "melt, quench and vibrations of the glass with PET-MAD, 6 runs (116 atoms): 2,229 to 3,043 s each on 4 vCPUs (AMD EPYC).", "r²SCAN relaxation of the glass in our DFT code, 6 runs (116 atoms): 221 to 448 s each on 16 vCPUs (AMD EPYC).", "levels of the glass in our DFT code, once with HSE06 and twice with dielectric-dependent PBE0, 6 runs (116 atoms): 527 to 951 s each on 16 vCPUs (AMD EPYC, Intel Xeon).", "melt and quench of the insulator on the channel with PET-MAD, 10 runs (288 atoms): 1,259 to 1,752 s each on 16 vCPUs (AMD EPYC).", "r²SCAN relaxation of the stack in our DFT code, 10 runs (384 atoms): 227 to 689 s each on 16 vCPUs (AMD EPYC, Intel Xeon)."]}